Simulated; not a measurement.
{"series": "Ta(N(CH3)2)2* → Ta(N(CH3)2)* + N(CH3)2* on Al₃Ta(110)", "what_changes": "the layer that covers the face", "about": "These values are gathered from the members' own records, and the series may have further members that aren't given here. A pair of members is compared in the methods that have both. The methods disagree on it if two put it in opposite orders, each by more than any stated margin, and it's otherwise too close to tell if one is within that margin. Signs are counted likewise. A percentage is null where the mean size is within the margin. Agreement between methods doesn't show that they're right.", "quantities": [{"quantity": "the top above the reactants, in eV", "methods_and_checks": ["Plane-wave PAW DFT. rev-vdW-DF2 made the structures and vibrations, from starts that learned potentials proposed, and r²SCAN+rVV10, optB88-vdW and RPBE are single points on those structures. optB88-vdW is close kin to rev-vdW-DF2, so their agreement shows little. RPBE has no dispersion, so it binds large fragments too weakly, to the slab and to each other. A star marks what is adsorbed. Energies are electronic, with no zero-point energy unless they say so. PET-MAD ran with D3 dispersion. A covered cell keeps its whole layer, and no barrier to getting through that is counted. Against 15 barriers of small molecules on Ru, Rh, Ir and NiAl, derived from measurements (three are those of functionals that match molecular beams, one of them RPBE), the mean absolute error was 0.41 eV (46% of the mean size) in rev-vdW-DF2, 0.50 (55%) in r²SCAN+rVV10, 0.35 (39%) in optB88-vdW and 0.16 (18%) in RPBE. On average rev-vdW-DF2 put the 7 from the gas 0.56 eV (77%) too low, the 5 splittings on the surface 0.29 eV (31%) too low and the 3 recombinations 0.28 eV (22%) too high. In rev-vdW-DF2, 29 differences between them of over 0.2 eV (0.87 on average) were 58% off, and 86% had the right sign. So rev-vdW-DF2 missed our pass mark (0.2 eV and 25%, with differences under 50% off and 85% right in sign). RPBE met it. Trends between faces are barely tested. No measured case had a halogen, a precursor or a large ligand, or was on Mo or a silicide. That check is of clean faces. Among spectators only two values were checked, water's binding among O on Ru and CO's barrier to burning among O on Rh (with 0.44 of a layer, against the measured 0.5), and the mean absolute error was 0.18 eV (20% of the mean size) in rev-vdW-DF2, 0.33 (37%) in r²SCAN+rVV10, 0.18 (21%) in optB88-vdW and 0.27 (30%) in RPBE. These are too few for a pass."], "members": [{"member": "none", "rev-vdW-DF2": 1.1, "r²SCAN+rVV10": 1.22, "optB88-vdW": 1.06, "RPBE": 0.81}, {"member": "Al*, 24 in the cell, or 17.2 a nm²", "note": "Its own record lists doubts.", "rev-vdW-DF2": 0.9, "r²SCAN+rVV10": 0.99, "optB88-vdW": 0.86, "RPBE": 0.74}], "agreement": {"margin": 0.05, "all methods but RPBE": {"on_each_member's_sign": {"agree": 2, "disagree": 0}, "on_each_pair's_order": {"agree": 1, "disagree": 0}}, "all methods": {"on_each_member's_sign": {"agree": 2, "disagree": 0}, "on_each_pair's_order": {"agree": 1, "disagree": 0}}, "r²SCAN+rVV10 against rev-vdW-DF2": {"on_each_member's_sign": {"agree": 2, "disagree": 0}, "on_each_pair's_order": {"agree": 1, "disagree": 0}, "mean_difference": 0.105, "mean_absolute_difference_as_percent_of_the_mean_size": 10.5, "mean_absolute_difference_in_changes_between_members_as_percent_of_their_mean_size": 15.0}, "optB88-vdW against rev-vdW-DF2": {"on_each_member's_sign": {"agree": 2, "disagree": 0}, "on_each_pair's_order": {"agree": 1, "disagree": 0}, "mean_difference": -0.04, "mean_absolute_difference_as_percent_of_the_mean_size": 4.0, "mean_absolute_difference_in_changes_between_members_as_percent_of_their_mean_size": 0.0}, "RPBE against rev-vdW-DF2": {"on_each_member's_sign": {"agree": 2, "disagree": 0}, "on_each_pair's_order": {"agree": 1, "disagree": 0}, "mean_difference": -0.225, "mean_absolute_difference_as_percent_of_the_mean_size": 22.5, "mean_absolute_difference_in_changes_between_members_as_percent_of_their_mean_size": 65.0}}}]}